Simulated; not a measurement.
{"formula": "VO(HPO4)·2H2O", "space_group": "P2_1/c", "property": "refractive index and optical absorption", "method": {"name": "r²SCAN+U+rVV10 by independent particles, moved to HSE06's gap, without excitons, local fields, phonons or spin–orbit coupling", "program": "dft", "known_error": "We have no test on magnets, and in our tests on 54 other crystals with direct gaps over 1.2 eV, it missed the refractive index measured below the gap by 3% on average."}, "notes": ["In a magnet one shift for all transitions is crude, and those within an ion's own shell, which colour many such crystals, are missing. Local fields would lower the index and the absorption most for light polarised perpendicular to its layers. In our tests on four layered semiconductors, that index less the one within the layers was 0.2 to 0.6 too high, so a large birefringence may be half the real one, and a small one many times too small or of the wrong sign.", "The onsets share the error of HSE06's gap. In our tests on seven magnetic oxides of Ti or V, HSE06's gap was 0.9 to 2.2 eV wider than the measured one.", "The remaining notes are on the crystal's structure and ground state.", "r²SCAN+U+rVV10 can choose the wrong magnetic order, or give one to a crystal that really has none.", "A U can give moments to a compound with one d electron that really has none, as it does the metal SrVO₃, and VO₂, whose ions really pair."], "caution": "Some of these results are doubtful; see the notes after them.", "values": {"refractive_index_at_long_wavelengths": 1.71, "electronic_permittivity": 2.91, "refractive_index_at_589_nm": 1.73, "refractive_index_at_589_nm_by_polarisation": {"at 24° from a": 1.63, "at 29° from c": 1.69, "along b": 1.87}, "birefringence_at_long_wavelengths": 0.213, "birefringence_at_589_nm": 0.235, "abbe_number": 39, "onset_of_direct_absorption_at_1_per_μm_eV": 5.16, "onset_above_band_gap_eV": 1.61, "onset_of_direct_absorption_at_10_per_μm_eV": 5.66, "direct_absorption_at_589_nm_per_μm": 0, "efficiency_of_an_ideal_solar_cell_0.5_μm_thick_by_direct_absorption_percent": 0.3}, "structure": {"cell": {"a": 7.401, "b": 7.201, "c": 9.448, "beta": 94.39}, "sites": [["V", "4e", 0.024, 0.1405, 0.2539], ["H", "4e", 0.1833, 0.0146, 0.0413], ["H", "4e", 0.337, 0.0232, 0.1685], ["H", "4e", 0.3596, 0.0182, 0.7463], ["H", "4e", 0.4807, 0.6697, 0.8882], ["H", "4e", 0.447, 0.1744, 0.8481], ["P", "4e", 0.2264, 0.6516, 0.988], ["O", "4e", 0.0636, 0.1407, 0.7879], ["O", "4e", 0.1217, 0.6785, 0.428], ["O", "4e", 0.1781, 0.475, 0.9067], ["O", "4e", 0.2049, 0.6338, 0.1471], ["O", "4e", 0.226, 0.0853, 0.1265], ["O", "4e", 0.4353, 0.6939, 0.983], ["O", "4e", 0.4703, 0.0902, 0.7712]], "relaxed_in": "r²SCAN+U+rVV10 (U = 1 eV on V)", "starting_structure": "a measured one from the Crystallography Open Database"}, "ground_state": {"method": "r²SCAN+U+rVV10", "program": "dft", "energy_above_hull_meV_per_atom": 0, "magnetic_order": "antiferromagnetic"}, "notes_on_the_results": {"notes": ["Every transition is moved up by 1.62 eV, which makes the least direct gap 3.55 eV, as in HSE06. That is also its band gap.", "The transition across r²SCAN+U+rVV10's least direct gap, at Γ, is forbidden or nearly so: its Kane energy 2|p|²/m is under 0.01 eV. The first transition at that point whose mean Kane energy is 1 eV or more lies 2.82 eV higher.", "Direct absorption that is under 1 per μm, but can still matter in a thick piece, begins at the least direct gap of 3.55 eV.", "Some polarisation reaches 1 per μm at 3.71 eV, but from 3.79 to 5.10 eV none does, and only at 5.32 eV do they all. The first polarisation lies along b and the last along b, 0° apart. In between, the strongest absorption falls back to 0.26 per μm, at 4.41 eV.", "Up to 11 eV, the mean ε₂, smoothed, has peaks of 2.1 at 6.0 eV and 2.4 at 6.9 eV.", "A weaker band lies below the main absorption, and the onset at 1 per μm may be either's.", "The remaining notes are on the crystal's structure and ground state.", "Its volume ends 6% smaller than in the measured structure from which it began. The calculation leaves out thermal and zero-point expansion."]}, "run_times": {"this_property": ["HSE06 single point with band energies (56 atoms, 18 k-points, bands at 9 k-points, spin-polarised): 5.4 min on 16 vCPUs (AMD EPYC).", "r²SCAN+U+rVV10 single point with independent-particle optics, 2 runs (56 atoms, 80 k-points, spin-polarised): 7.5 min (1 k-point for the optics, 91 empty bands) and 75 min (148 empty bands) on 16 vCPUs.", "Together these used 23 vCPU-hours."]}}